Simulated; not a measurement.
{"series": "Exchange of Cp in LaCp3 with a co-reactant, in the gas", "what_changes": "the co-reactant", "about": "These values are gathered from the members' own records, and the series may have further members that aren't given here. A pair of members is compared in the methods that have both. The methods disagree on it if two put it in opposite orders, each by more than any stated margin, and it's otherwise too close to tell if one is within that margin. Signs are counted likewise. A percentage is null where the mean size is within the margin. Agreement between methods doesn't show that they're right.", "quantities": [{"quantity": "the reaction's enthalpy at 298 K, in kJ/mol", "methods_and_checks": ["Single points, in Gaussian bases, on PBE0-D3(BJ) structures, with shared vibrational and spin–orbit terms. CCSD(T) is in a triple-zeta basis, with MP2's correction to quadruple zeta. A member may never have been made. The check that follows covers only the members that are marked as within it. On 30 measured exchange enthalpies (nearly all the mean, per ligand, of replacing all of a centre's halides, methyls or hydrides with HF or water), ωB97M-V is off by a mean of 5 kJ/mol (11%), and passes the marks that were set beforehand."], "members": [{"member": "HF, which leaves F on the centre and gives H–Cp", "ωB97M-V": -7.7, "PBE0-D3(BJ)": -8.2, "r²SCAN-D4": -17.1, "ωB97M(2)": -1.3, "CCSD(T)": 0.4}, {"member": "NH3, which leaves NH2 on the centre and gives H–Cp", "ωB97M-V": 134.2, "PBE0-D3(BJ)": 130.3, "r²SCAN-D4": 128.6, "ωB97M(2)": 137.7, "CCSD(T)": 130.9}, {"member": "H2O, which leaves OH on the centre and gives H–Cp", "ωB97M-V": 53.0, "PBE0-D3(BJ)": 53.4, "r²SCAN-D4": 47.2, "ωB97M(2)": 58.0, "CCSD(T)": 56.0}], "agreement": {"margin": 4.0, "all methods": {"on_each_member's_sign": {"agree": 2, "disagree": 0, "too_close_to_tell": 1}, "on_each_pair's_order": {"agree": 3, "disagree": 0}}, "PBE0-D3(BJ) against ωB97M-V": {"on_each_member's_sign": {"agree": 3, "disagree": 0}, "on_each_pair's_order": {"agree": 3, "disagree": 0}, "mean_difference": -1.33, "mean_absolute_difference_as_percent_of_the_mean_size": 2.5, "mean_absolute_difference_in_changes_between_members_as_percent_of_their_mean_size": 3.0}, "r²SCAN-D4 against ωB97M-V": {"on_each_member's_sign": {"agree": 3, "disagree": 0}, "on_each_pair's_order": {"agree": 3, "disagree": 0}, "mean_difference": -6.93, "mean_absolute_difference_as_percent_of_the_mean_size": 10.7, "mean_absolute_difference_in_changes_between_members_as_percent_of_their_mean_size": 2.7}, "ωB97M(2) against ωB97M-V": {"on_each_member's_sign": {"agree": 2, "disagree": 0, "too_close_to_tell": 1}, "on_each_pair's_order": {"agree": 3, "disagree": 0}, "mean_difference": 4.97, "mean_absolute_difference_as_percent_of_the_mean_size": 7.6, "mean_absolute_difference_in_changes_between_members_as_percent_of_their_mean_size": 2.0}, "CCSD(T) against ωB97M-V": {"on_each_member's_sign": {"agree": 2, "disagree": 0, "too_close_to_tell": 1}, "on_each_pair's_order": {"agree": 3, "disagree": 0}, "mean_difference": 2.6, "mean_absolute_difference_as_percent_of_the_mean_size": 7.4, "mean_absolute_difference_in_changes_between_members_as_percent_of_their_mean_size": 8.0}}}, {"quantity": "the saddle point's enthalpy over the separate reactants at 298 K, in kJ/mol", "methods_and_checks": ["Single points, in Gaussian bases, on PBE0-D3(BJ) structures, with shared vibrational and spin–orbit terms. CCSD(T) is in a triple-zeta basis, with MP2's correction to quadruple zeta. A member may never have been made. The check that follows covers only the members that are marked as within it. A check on 9 measured activation energies (of β-hydride elimination from alkyls of B, Al and Ga, and of the decay of SiH4, Si2H6 and GeH4) missed its marks, as only 5 gave a saddle in PBE0. With ωB97M-V added for such saddles, 9 of the same cases give one, and ωB97M-V is off by a mean of 10 kJ/mol (6.3%), and most on Si2H6, whose saddle lies under its products. Its changes between like molecules are 83% off, and too few are clear for a verdict. Any complex of the two reactants isn't calculated here. Where a Lewis acid meets a base such as NH3 or H2O, the barrier from their complex can be higher by 100 kJ/mol or more."], "members": [{"member": "HF, which leaves F on the centre and gives H–Cp", "note": "The saddle lies below the separate reactants, which first bind to each other. In enthalpy the saddle lies below the separate products, so parting those takes more than this barrier.", "ωB97M-V": -17.3, "PBE0-D3(BJ)": -22.1, "r²SCAN-D4": -39.2, "ωB97M(2)": -13.1, "CCSD(T)": -9.1}, {"member": "NH3, which leaves NH2 on the centre and gives H–Cp", "note": "In enthalpy the saddle lies below the separate products, so parting those takes more than this barrier.", "ωB97M-V": 93.0, "PBE0-D3(BJ)": 82.8, "r²SCAN-D4": 71.0, "ωB97M(2)": 94.6, "CCSD(T)": 90.5}, {"member": "H2O, which leaves OH on the centre and gives H–Cp", "note": "In enthalpy the saddle lies below the separate products, so parting those takes more than this barrier.", "ωB97M-V": 33.9, "PBE0-D3(BJ)": 27.7, "r²SCAN-D4": 12.1, "ωB97M(2)": 36.2, "CCSD(T)": 36.7}], "agreement": {"margin": 4.0, "all methods": {"on_each_member's_sign": {"agree": 3, "disagree": 0}, "on_each_pair's_order": {"agree": 3, "disagree": 0}}, "PBE0-D3(BJ) against ωB97M-V": {"on_each_member's_sign": {"agree": 3, "disagree": 0}, "on_each_pair's_order": {"agree": 3, "disagree": 0}, "mean_difference": -7.07, "mean_absolute_difference_as_percent_of_the_mean_size": 14.7, "mean_absolute_difference_in_changes_between_members_as_percent_of_their_mean_size": 4.9}, "r²SCAN-D4 against ωB97M-V": {"on_each_member's_sign": {"agree": 3, "disagree": 0}, "on_each_pair's_order": {"agree": 3, "disagree": 0}, "mean_difference": -21.9, "mean_absolute_difference_as_percent_of_the_mean_size": 45.6, "mean_absolute_difference_in_changes_between_members_as_percent_of_their_mean_size": 0.2}, "ωB97M(2) against ωB97M-V": {"on_each_member's_sign": {"agree": 3, "disagree": 0}, "on_each_pair's_order": {"agree": 3, "disagree": 0}, "mean_difference": 2.7, "mean_absolute_difference_as_percent_of_the_mean_size": 5.6, "mean_absolute_difference_in_changes_between_members_as_percent_of_their_mean_size": 2.4}, "CCSD(T) against ωB97M-V": {"on_each_member's_sign": {"agree": 3, "disagree": 0}, "on_each_pair's_order": {"agree": 3, "disagree": 0}, "mean_difference": 2.83, "mean_absolute_difference_as_percent_of_the_mean_size": 9.4, "mean_absolute_difference_in_changes_between_members_as_percent_of_their_mean_size": 9.7}}}]}